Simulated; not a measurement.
{"formula": "Co2FeSe4", "space_group": "C2/m", "property": "Bader charges", "method": {"name": "r²SCAN, with Bader's analysis of the density", "program": "our DFT code", "known_error": "In our tests on over 100 crystals, our DFT code's and VASP's mean charges of an element differed by 0.01 e in the median, and by about 0.3 e at most, in perchlorates, where our DFT code's match a calculation with all the electrons."}, "notes": ["Sites are numbered by element in the order of the structure's list, and are given only where an element's atoms differ by 0.05 e or more.", "A Bader charge is not an oxidation state: in a salt it's usually smaller, and in an alloy it also counts how the atoms share the space.", "Our own script averages the atoms' charges, and gives any maximum of the density on a bond between two like atoms of a non-metal or metalloid to those atoms.", "Electrons between the atoms, as in an electride, count as an atom's unless the density has a maximum there.", "The remaining notes are on the crystal's structure and ground state.", "A non-collinear magnetic order, of which none was calculated, may be lower.", "Without a U, r²SCAN can turn an insulating sulfide or selenide with moments into a metal, as r²SCAN did GaV₄S₈ in our tests, though most such metals had no gap in HSE06 either.", "r²SCAN can give a metal moments that are too large, or that the real one lacks, and can choose the wrong order."], "values": {"mean_charges_e": {"Co": 0.57, "Fe": 0.96, "Se": -0.52}, "charges_of_unlike_sites_e": {"Se1": -0.43, "Se2": -0.62}, "mean_basin_volumes_Å3": {"Co": 10.3, "Fe": 11.1, "Se": 22.5}}, "structure": {"cell": {"a": 12.783, "b": 3.553, "c": 6.175, "beta": 119.62}, "sites": [["Co", "4i", 0.2551, 0, 0.2657], ["Fe", "2a", 0, 0, 0], ["Se", "4i", 0.1377, 0, 0.4657], ["Se", "4i", 0.363, 0, 0.0329]], "relaxed_in": "r²SCAN", "starting_structure": "a calculated one from the Materials Project"}, "ground_state": {"method": "r²SCAN", "program": "our DFT code", "energy_above_hull_meV_per_atom": 64, "magnetic_order": "antiferromagnetic"}, "run_times": {"this_property": ["Our DFT code, r²SCAN single point with Bader charges (14 atoms, 336 k-points, spin-polarised): 97 s on 16 vCPUs (AMD EPYC)."]}}